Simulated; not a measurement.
{"formula": "Ba3Pd4In4", "space_group": "I-43m", "property": "Bader charges", "method": {"name": "r²SCAN, with Bader's analysis of the density", "program": "our DFT code", "known_error": "In our tests on over 100 crystals, our DFT code's and VASP's mean charges of an element differed by 0.01 e in the median, and by about 0.3 e at most, in perchlorates, where our DFT code's match a calculation with all the electrons."}, "notes": ["A Bader charge is not an oxidation state: in a salt it's usually smaller, and in an alloy it also counts how the atoms share the space.", "Our own script averages the atoms' charges, and gives any maximum of the density on a bond between two like atoms of a non-metal or metalloid to those atoms.", "Electrons between the atoms, as in an electride, count as an atom's unless the density has a maximum there."], "structure": {"cell": {"a": 8.403}, "sites": [["Ba", "6b", 0, 0.5, 0.5], ["Pd", "8c", 0.1228, 0.1228, 0.1228], ["In", "8c", 0.3055, 0.3055, 0.3055]], "relaxed_in": "r²SCAN", "starting_structure": "a calculated one from the Alexandria database"}, "values": {"mean_charges_e": {"Ba": 1.19, "Pd": -0.81, "In": -0.08}, "mean_basin_volumes_Å3": {"Ba": 29.1, "Pd": 24.0, "In": 28.3}}, "ground_state": {"method": "r²SCAN", "program": "our DFT code", "energy_above_hull_meV_per_atom": 53, "magnetic_order": "none"}, "notes_on_the_results": {"notes": ["The remaining notes are on the crystal's structure and ground state.", "Another structure of this formula, one from Alexandria in space group Immm, lies 46 meV per atom below the crystal."]}, "run_times": {"this_property": ["Our DFT code, r²SCAN single point with Bader charges (11 atoms, 7×7×7 k-mesh): 36 s on 4 vCPUs (Intel Xeon)."]}}